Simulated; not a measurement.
{"formula": "Ir2ZrIn", "space_group": "I4/mmm", "property": "phonon-limited electrical resistivity", "method": {"name": "Harmonic phonons and their coupling to the electrons by linear response in r²SCAN, without spin–orbit coupling, and then the Boltzmann equation, whose result our own script scales to the converged plasma energy", "program": "dft", "known_error": "In our tests it gave 0.35 to 1.6 times the measured resistivities of 37 compounds, and typically 0.85 times."}, "notes": ["The mesh of phonons stands for a supercell 11 Å wide. The electrons' smearing of 0.4 eV, with which the phonons were calculated, can hide a weak charge-density wave. For the sums over the Fermi surface, the phonons and their coupling were interpolated onto a much denser mesh.", "The resistivity that is given without an axis is the inverse of the conductivity's mean over directions, the mean free path is a mean too, and the plasma energy a root mean square.", "Spin–orbit coupling is left out, which may matter with Ir.", "In our tests on 20 superconductors, λ in r²SCAN was typically 1.5 times the value inferred from experiment."], "caution": "Some of these results are doubtful; see the notes after them.", "values": {"resistivity_300K_microohm_cm": 8.8, "resistivity_by_axis_300K_microohm_cm": {"a": 40, "c": 3.5}, "resistivity_rise_300K_percent_per_K": 0.35, "resistivity_77K_microohm_cm": 1.6, "resistivity_of_8nm_wire_along_best_of_three_axes_300K_microohm_cm": 6.1, "current_weighted_mean_free_path_300K_nm": 19, "drude_lifetime_300K_fs": 20, "electronic_thermal_conductivity_by_wiedemann_franz_300K_W_per_m_K": 83, "plasma_energy_eV": 5.2, "plasma_energy_by_axis_eV": {"a": 2.2, "c": 8.5}, "root_mean_square_fermi_speed_1e6_m_per_s": 0.87, "states_of_both_spins_at_fermi_level_per_eV_per_atom": 0.23, "electron_phonon_coupling_lambda": 0.19, "transport_electron_phonon_coupling": 0.21, "phonon_energy_below_which_half_of_the_transport_coupling_lies_meV": 13, "phonon_energy_below_which_half_of_the_resistivity_at_77K_lies_meV": 12}, "structure": {"cell": {"a": 4.329, "c": 7.295}, "sites": [["Ir", "4d", 0, 0.5, 0.25], ["Zr", "2a", 0, 0, 0], ["In", "2b", 0, 0, 0.5]], "relaxed_in": "r²SCAN", "starting_structure": "a calculated one from the Open Quantum Materials Database"}, "ground_state": {"method": "r²SCAN", "program": "dft", "energy_above_hull_meV_per_atom": 0, "magnetic_order": "none"}, "notes_on_the_results": {"notes": ["In μΩ cm, the resistivity is 1207 times the transport coupling, λ_tr, over the square of the plasma energy in eV, times 0.97 for how fully 300 K excites the phonons, and times 0.98 for the rest: the current favours the states that scatter least, and the bands change within kT of the Fermi level. The rise with temperature and the value at 77 K are by Ziman's formula, which at 77 K lay 10 to 80% above the full Boltzmann equation in our tests.", "The wire is a square one along c, the best of three directions at right angles, whose walls scatter every electron diffusely. Wires in other directions may differ: in our two tests on cubic metals, they gave up to 7% more in NiAl, and about twice as much in ReO₃.", "The mean free path isn't scaled to the converged plasma energy, and its convergence with the mesh for the Fermi surface wasn't checked. With an eighth of the points on the mesh for the Fermi surface, the resistivity comes out 2% lower, and changes by up to 2% along single directions, and the wire's differs by 1%. The full mesh's density of states is within 3% of the converged one. The phonons' own mesh wasn't refined. At q = (0.5, 0, 0.5) in the reciprocal axes of the cell that is given, where a distortion would double the primitive cell, the phonons are merely interpolated, so an instability there could be missed."]}, "run_times": {"this_property": ["r²SCAN single point (4 atoms, 128 k-points): 6 s on 4 vCPUs (Intel Xeon).", "r²SCAN relaxation (4 atoms, 600 k-points, 4 steps): 13 s on 4 vCPUs (Intel Xeon).", "r²SCAN relaxation (4 atoms, 15×15×15 k-mesh, 4 steps): 9 s on 16 vCPUs (Intel Xeon).", "r²SCAN DFPT electron–phonon coupling with its ground state, Boltzmann resistivity and Eliashberg equations (4 atoms, 432 k-points, 16-point q-mesh, 8,192-point fine k- and q-mesh): 2.0 h on 16 vCPUs (Intel Xeon).", "Together these used 32 vCPU-hours."]}}